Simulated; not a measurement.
{"formula": "FeTiTe3", "space_group": "P2_1/m", "property": "magnetocrystalline anisotropy and orbital moments", "method": {"name": "r²SCAN with spin–orbit coupling, by second variation with a local stand-in for r²SCAN's exchange–correlation kernel in the spins' response", "program": "dft", "known_error": "Our tests hardly cover such a crystal, and so don't give its error."}, "notes": ["These values belong to the calculated collinear order, which may well not be the real one, and another order would have others.", "In the calculated order, spins are opposed in half of the Fe–Fe pairs at 2.73 Å and in all at 3.84 Å. The real crystal's pattern can be another.", "Orbital moments are means over a site's atoms, within atomic spheres, in second variation, and positive where parallel to the atom's spin.", "None of the insulators with first-row d³ or high-spin d⁵ ions that we set against measurement had a measured anisotropy over 0.3 meV per magnetic atom. Where the calculated one was larger, PBE and r²SCAN have differed by as much as a factor of two or three.", "The finest k-mesh has 640 points, with 287 empty bands and a smearing of 0.1 eV.", "The anisotropy is for 0 K, and includes the dipolar energy. We haven't tested the orbital moments against measurements.", "An element's sites are numbered as they come in the structure.", "The remaining notes are on the crystal's structure and ground state.", "r²SCAN's large moments can open a gap in a chalcogenide or pnictide of Fe, Co or Ni that is really a metal, as FeSe is, though a real gap may also be over twice as wide.", "r²SCAN+rVV10 can choose the wrong magnetic order, or give one to a crystal that really has none."], "caution": "Some of these results are doubtful; see the notes after them.", "structure": {"cell": {"a": 7.353, "b": 3.84, "c": 10.499, "beta": 113.94}, "sites": [["Fe", "2e", 0.0283, 0.25, 0.4177], ["Ti", "2e", 0.9706, 0.25, 0.8405], ["Te", "2e", 0.2238, 0.25, 0.6859], ["Te", "2e", 0.2971, 0.25, 0.3245], ["Te", "2e", 0.7552, 0.25, 0.9997]], "relaxed_in": "r²SCAN+rVV10", "starting_structure": "a calculated one from the Alexandria database"}, "values": {"anisotropy_constant_MJ_per_m3": 0.48, "anisotropy_energy_meV_per_magnetic_atom": 0.4, "easy_axis": "[−0.04 1 −0.11]", "hard_axis": "[1 0.57 0.86]", "direction_is_clear_of_the_known_error": null, "orbital_moments_μB": {"spins along [−0.04 1 −0.11]": {"Fe": 0.102, "Ti": 0.0, "Te1": -0.003, "Te3": 0.004}, "spins along [1 −0.37 −0.38]": {"Fe": 0.089, "Ti": -0.016, "Te1": -0.001, "Te3": 0.0}}}, "ground_state": {"method": "r²SCAN+rVV10", "program": "dft", "energy_above_hull_meV_per_atom": 31, "magnetic_order": "antiferromagnetic"}, "notes_on_the_results": {"notes": ["These values may be far off, even in sign, since it is an insulator whose Ti has 0 of one spin's d orbitals, and none of the other's, over 80% full.", "Spin–orbit coupling is added to the collinear state by second variation. In r²SCAN the spin moments within atomic spheres are Fe ±3.08, Ti ±0.35, Te2 ±0.05 μB. The magnetic atoms are taken to be those of Fe. Without spin–orbit coupling, and on a rough k-mesh, the gap is about 0.1 eV.", "The easiest direction comes out as [−0.04 1 −0.11]. Spins along [1 −0.37 −0.38] cost 0.40 meV per magnetic atom more, and along [1 0.57 0.86], the hardest, 0.64. The barrier between the first two is K = 0.48 MJ/m³. The order has less symmetry than the crystal, and these directions are for one of its domains.", "In meV per magnetic atom, the energy along [1 −0.37 −0.38] less that along [−0.04 1 −0.11] is made of +0.47 from spin–orbit coupling in second variation and −0.07 from the dipolar fields of every atom's moment, an anion's too (without a sample's shape). Half the change in each element's spin–orbit energy is Fe +0.32, Ti +0.02, Te +0.08. That splits what two elements cause together equally between them, and would add up to the first part if second order were exact.", "The remaining notes are on the crystal's structure and ground state.", "In its magnetic order, a distortion strains the crystal by up to 2.1% and shifts atoms by up to 0.09 Å, which is averaged out in the structure that is given.", "The ground state's band edges weren't searched for again with spin–orbit coupling, so its gap with that may be too wide."]}, "run_times": {"this_property": ["r²SCAN single point with force-theorem magnetic anisotropy, 2 runs (20 atoms, 80 k-points, spin-polarised): 3.9 min and 34 min (640-point k-mesh for the non-self-consistent bands) on 16 vCPUs.", "pymatgen, Ewald sums of magnetic dipoles: 1 s on 4 vCPUs (AMD EPYC).", "Together these used 10 vCPU-hours."]}}